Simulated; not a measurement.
{"series": "A free film of HfO2, 6 layers of cations thick, with 4 in each, at its crystal's own lattice, doped with 1 × (2 Al for Hf and 1 O vacancy) in the cell", "what_changes": "the phase and its face", "about": "These values are gathered from the members' own records, and the series may have further members that aren't given here. A pair of members is compared in the methods that have both. The methods disagree on it if two put it in opposite orders, each by more than any stated margin, and it's otherwise too close to tell if one is within that margin. Signs are counted likewise. A percentage is null where the mean size is within the margin. Agreement between methods doesn't show that they're right.", "quantities": [{"quantity": "the segregation energy from the middle to the top layer, in eV for each atom of the first-named dopant", "methods_and_checks": ["Single points, in VASP unless another code is named, on r²SCAN+rVV10 structures that the learned potential PET-MAD searched, at 0 K with static nuclei. One-shot HSE06 is HSE06's energy and levels on r²SCAN+rVV10's orbitals, without self-consistency. Each member is in the lowest form that was found to keep its phase and its dopants' depth, and their sites in those needn't be alike. r²SCAN+rVV10's segregation energies, against 4 estimated from annealed surfaces (Y in ZrO2 and Al2O3, Ca in MgO and Mg in Al2O3): 143% off on average (our mark is 50%), and 3 are too large in size; 4 of 4 have the right sign. This missed our marks. Their trends across dopants, and the solution energies, are unchecked. A search with twice the effort, from another seed, found a lower form, by over 0.05 eV a cell, in 3 of 35 of the dopants' depths that keep their phase. The largest gain was 1.05 eV a cell, or 70% of their mean solution energy."], "members": [{"member": "antipolar orthorhombic (Pbca), (001)", "note": "Its record lists doubts. With the dopants in the second layer, the O vacancy has ended at or partly at the top face, so the values there include its own segregation. Both faces are grooved, as each outer plane has only half of its cations, in ridges. The layers here are equal groups of cations in order of height, so the top one is the ridge and half of the plane under it, and the second has the rest of that plane and half of the next. The middle has that one's other half, so a dopant there can lie as near a face as one in the second layer. Depths count from halfway up the ridge.", "r²SCAN+rVV10": -1.437, "r²SCAN": -1.291, "PBEsol": -1.188, "LDA": -1.421, "one-shot HSE06": -1.239}, {"member": "monoclinic (P2₁/c), (-111)", "note": "Its record lists doubts. With the dopants in the second layer, the O vacancy has ended at or partly at the top face, so the values there include its own segregation.", "r²SCAN+rVV10": -0.756, "r²SCAN": -0.695, "PBEsol": -0.608, "LDA": -0.643, "one-shot HSE06": -0.643}, {"member": "monoclinic (P2₁/c), (001)", "note": "Its record lists doubts.", "r²SCAN+rVV10": -1.285, "r²SCAN": -1.153, "PBEsol": -1.161, "LDA": -1.356, "one-shot HSE06": -1.06}, {"member": "monoclinic (P2₁/c), (111)", "r²SCAN+rVV10": -1.002, "r²SCAN": -0.965, "PBEsol": -0.831, "LDA": -0.854, "one-shot HSE06": -0.94}, {"member": "polar orthorhombic (Pca2₁), (001), with 2 × (OH⁻ added on the polarisation's positive face and H⁺ added on its negative one)", "note": "Its record lists doubts. With the dopants in the middle, the bonds of a face's layer change by 0.38 Å, though the film passes our mark, so the values that count from it include that rearrangement. Its top is the polarisation's negative face.", "r²SCAN+rVV10": -1.135, "r²SCAN": -0.986, "PBEsol": -0.956, "LDA": -1.093, "one-shot HSE06": -0.929}, {"member": "polar orthorhombic (Pca2₁), (010)", "note": "Its record lists doubts.", "r²SCAN+rVV10": -0.558, "r²SCAN": -0.49, "PBEsol": -0.391, "LDA": -0.48, "one-shot HSE06": -0.457}, {"member": "polar orthorhombic (Pca2₁), (100)", "note": "Its record lists doubts. With the dopants in the middle, the bonds of a face's layer change by 0.33 Å, though the film passes our mark, so the values that count from it include that rearrangement.", "r²SCAN+rVV10": -1.299, "r²SCAN": -1.165, "PBEsol": -1.147, "LDA": -1.337, "one-shot HSE06": -1.078}, {"member": "polar orthorhombic (Pca2₁), (111), with 1 × (OH⁻ added on the polarisation's positive face and H⁺ added on its negative one)", "note": "Its record lists doubts. Its top is the polarisation's negative face.", "r²SCAN+rVV10": -0.808, "r²SCAN": -0.778, "PBEsol": -0.672, "LDA": -0.701, "one-shot HSE06": -0.786}, {"member": "tetragonal (P4₂/nmc), (101)", "note": "Its record lists doubts.", "r²SCAN+rVV10": -0.684, "r²SCAN": -0.69, "PBEsol": -0.568, "LDA": -0.508, "one-shot HSE06": -0.715}], "agreement": {"margin": 0.03, "all methods": {"on_each_member's_sign": {"agree": 9, "disagree": 0}, "on_each_pair's_order": {"agree": 31, "disagree": 1, "too_close_to_tell": 4}}, "r²SCAN against r²SCAN+rVV10": {"on_each_member's_sign": {"agree": 9, "disagree": 0}, "on_each_pair's_order": {"agree": 33, "disagree": 0, "too_close_to_tell": 3}, "mean_difference": 0.0834, "mean_absolute_difference_as_percent_of_the_mean_size": 8.5, "mean_absolute_difference_in_changes_between_members_as_percent_of_their_mean_size": 18.3}, "PBEsol against r²SCAN+rVV10": {"on_each_member's_sign": {"agree": 9, "disagree": 0}, "on_each_pair's_order": {"agree": 34, "disagree": 0, "too_close_to_tell": 2}, "mean_difference": 0.16, "mean_absolute_difference_as_percent_of_the_mean_size": 16.1, "mean_absolute_difference_in_changes_between_members_as_percent_of_their_mean_size": 11.7}, "LDA against r²SCAN+rVV10": {"on_each_member's_sign": {"agree": 9, "disagree": 0}, "on_each_pair's_order": {"agree": 34, "disagree": 0, "too_close_to_tell": 2}, "mean_difference": 0.0634, "mean_absolute_difference_as_percent_of_the_mean_size": 8.8, "mean_absolute_difference_in_changes_between_members_as_percent_of_their_mean_size": 26.8}, "one-shot HSE06 against r²SCAN+rVV10": {"on_each_member's_sign": {"agree": 9, "disagree": 0}, "on_each_pair's_order": {"agree": 33, "disagree": 1, "too_close_to_tell": 2}, "mean_difference": 0.124, "mean_absolute_difference_as_percent_of_the_mean_size": 13.2, "mean_absolute_difference_in_changes_between_members_as_percent_of_their_mean_size": 29.7}}}, {"quantity": "the segregation energy from the middle to the second layer, in eV for each atom of the first-named dopant", "methods_and_checks": ["Single points, in VASP unless another code is named, on r²SCAN+rVV10 structures that the learned potential PET-MAD searched, at 0 K with static nuclei. One-shot HSE06 is HSE06's energy and levels on r²SCAN+rVV10's orbitals, without self-consistency. Each member is in the lowest form that was found to keep its phase and its dopants' depth, and their sites in those needn't be alike. r²SCAN+rVV10's segregation energies, against 4 estimated from annealed surfaces (Y in ZrO2 and Al2O3, Ca in MgO and Mg in Al2O3): 143% off on average (our mark is 50%), and 3 are too large in size; 4 of 4 have the right sign. This missed our marks. Their trends across dopants, and the solution energies, are unchecked. A search with twice the effort, from another seed, found a lower form, by over 0.05 eV a cell, in 3 of 35 of the dopants' depths that keep their phase. The largest gain was 1.05 eV a cell, or 70% of their mean solution energy."], "members": [{"member": "antipolar orthorhombic (Pbca), (001)", "note": "Its record lists doubts. With the dopants in the second layer, the O vacancy has ended at or partly at the top face, so the values there include its own segregation. Both faces are grooved, as each outer plane has only half of its cations, in ridges. The layers here are equal groups of cations in order of height, so the top one is the ridge and half of the plane under it, and the second has the rest of that plane and half of the next. The middle has that one's other half, so a dopant there can lie as near a face as one in the second layer. Depths count from halfway up the ridge.", "r²SCAN+rVV10": -0.93, "r²SCAN": -0.982, "PBEsol": -0.836, "LDA": -0.791, "one-shot HSE06": -1.088}, {"member": "monoclinic (P2₁/c), (-111)", "note": "Its record lists doubts. With the dopants in the second layer, the O vacancy has ended at or partly at the top face, so the values there include its own segregation.", "r²SCAN+rVV10": -0.429, "PBEsol": -0.36, "LDA": -0.462, "one-shot HSE06": -0.304}, {"member": "monoclinic (P2₁/c), (001)", "note": "Its record lists doubts.", "r²SCAN+rVV10": -0.627, "r²SCAN": -0.609, "PBEsol": -0.613, "LDA": -0.662, "one-shot HSE06": -0.633}, {"member": "monoclinic (P2₁/c), (111)", "r²SCAN+rVV10": -0.484, "r²SCAN": -0.503, "PBEsol": -0.416, "LDA": -0.323, "one-shot HSE06": -0.503}, {"member": "polar orthorhombic (Pca2₁), (010)", "note": "Its record lists doubts.", "r²SCAN+rVV10": -0.179, "r²SCAN": -0.155, "PBEsol": -0.093, "LDA": -0.083, "one-shot HSE06": -0.135}, {"member": "polar orthorhombic (Pca2₁), (100)", "note": "Its record lists doubts. With the dopants in the middle, the bonds of a face's layer change by 0.33 Å, though the film passes our mark, so the values that count from it include that rearrangement.", "r²SCAN+rVV10": -0.478, "r²SCAN": -0.4, "PBEsol": -0.394, "LDA": -0.483, "one-shot HSE06": -0.311}, {"member": "tetragonal (P4₂/nmc), (101)", "note": "Its record lists doubts.", "r²SCAN+rVV10": -0.545, "r²SCAN": -0.56, "PBEsol": -0.514, "LDA": -0.481, "one-shot HSE06": -0.601}]}, {"quantity": "the segregation energy from the second to the top layer, in eV for each atom of the first-named dopant", "methods_and_checks": ["Single points, in VASP unless another code is named, on r²SCAN+rVV10 structures that the learned potential PET-MAD searched, at 0 K with static nuclei. One-shot HSE06 is HSE06's energy and levels on r²SCAN+rVV10's orbitals, without self-consistency. Each member is in the lowest form that was found to keep its phase and its dopants' depth, and their sites in those needn't be alike. r²SCAN+rVV10's segregation energies, against 4 estimated from annealed surfaces (Y in ZrO2 and Al2O3, Ca in MgO and Mg in Al2O3): 143% off on average (our mark is 50%), and 3 are too large in size; 4 of 4 have the right sign. This missed our marks. Their trends across dopants, and the solution energies, are unchecked. A search with twice the effort, from another seed, found a lower form, by over 0.05 eV a cell, in 3 of 35 of the dopants' depths that keep their phase. The largest gain was 1.05 eV a cell, or 70% of their mean solution energy."], "members": [{"member": "antipolar orthorhombic (Pbca), (001)", "note": "Its record lists doubts. With the dopants in the second layer, the O vacancy has ended at or partly at the top face, so the values there include its own segregation. Both faces are grooved, as each outer plane has only half of its cations, in ridges. The layers here are equal groups of cations in order of height, so the top one is the ridge and half of the plane under it, and the second has the rest of that plane and half of the next. The middle has that one's other half, so a dopant there can lie as near a face as one in the second layer. Depths count from halfway up the ridge.", "r²SCAN+rVV10": -0.508, "r²SCAN": -0.309, "PBEsol": -0.352, "LDA": -0.63, "one-shot HSE06": -0.15}, {"member": "monoclinic (P2₁/c), (-111)", "note": "Its record lists doubts. With the dopants in the second layer, the O vacancy has ended at or partly at the top face, so the values there include its own segregation.", "r²SCAN+rVV10": -0.327, "r²SCAN": -0.345, "PBEsol": -0.248, "LDA": -0.181, "one-shot HSE06": -0.339}, {"member": "monoclinic (P2₁/c), (001)", "note": "Its record lists doubts.", "r²SCAN+rVV10": -0.659, "r²SCAN": -0.545, "PBEsol": -0.547, "LDA": -0.694, "one-shot HSE06": -0.427}, {"member": "monoclinic (P2₁/c), (111)", "r²SCAN+rVV10": -0.518, "r²SCAN": -0.461, "PBEsol": -0.415, "LDA": -0.531, "one-shot HSE06": -0.438}, {"member": "polar orthorhombic (Pca2₁), (010)", "note": "Its record lists doubts.", "r²SCAN+rVV10": -0.379, "r²SCAN": -0.335, "PBEsol": -0.298, "LDA": -0.397, "one-shot HSE06": -0.322}, {"member": "polar orthorhombic (Pca2₁), (100)", "note": "Its record lists doubts. With the dopants in the middle, the bonds of a face's layer change by 0.33 Å, though the film passes our mark, so the values that count from it include that rearrangement.", "r²SCAN+rVV10": -0.821, "r²SCAN": -0.765, "PBEsol": -0.753, "LDA": -0.854, "one-shot HSE06": -0.767}, {"member": "tetragonal (P4₂/nmc), (101)", "note": "Its record lists doubts.", "r²SCAN+rVV10": -0.139, "r²SCAN": -0.13, "PBEsol": -0.055, "LDA": -0.026, "one-shot HSE06": -0.114}], "agreement": {"margin": 0.03, "all methods": {"on_each_member's_sign": {"agree": 6, "disagree": 0, "too_close_to_tell": 1}, "on_each_pair's_order": {"agree": 16, "disagree": 3, "too_close_to_tell": 2}}, "r²SCAN against r²SCAN+rVV10": {"on_each_member's_sign": {"agree": 7, "disagree": 0}, "on_each_pair's_order": {"agree": 17, "disagree": 1, "too_close_to_tell": 3}, "mean_difference": 0.0659, "mean_absolute_difference_as_percent_of_the_mean_size": 14.8, "mean_absolute_difference_in_changes_between_members_as_percent_of_their_mean_size": 30.7}, "PBEsol against r²SCAN+rVV10": {"on_each_member's_sign": {"agree": 7, "disagree": 0}, "on_each_pair's_order": {"agree": 20, "disagree": 0, "too_close_to_tell": 1}, "mean_difference": 0.0976, "mean_absolute_difference_as_percent_of_the_mean_size": 20.4, "mean_absolute_difference_in_changes_between_members_as_percent_of_their_mean_size": 12.4}, "LDA against r²SCAN+rVV10": {"on_each_member's_sign": {"agree": 6, "disagree": 0, "too_close_to_tell": 1}, "on_each_pair's_order": {"agree": 20, "disagree": 0, "too_close_to_tell": 1}, "mean_difference": 0.00543, "mean_absolute_difference_as_percent_of_the_mean_size": 14.3, "mean_absolute_difference_in_changes_between_members_as_percent_of_their_mean_size": 39.3}, "one-shot HSE06 against r²SCAN+rVV10": {"on_each_member's_sign": {"agree": 7, "disagree": 0}, "on_each_pair's_order": {"agree": 16, "disagree": 2, "too_close_to_tell": 3}, "mean_difference": 0.113, "mean_absolute_difference_as_percent_of_the_mean_size": 24.4, "mean_absolute_difference_in_changes_between_members_as_percent_of_their_mean_size": 54.4}}}, {"quantity": "the solution energy in the middle, against the dopants' and the host's own compounds, in eV for each atom of the first-named dopant", "methods_and_checks": ["Single points, in VASP unless another code is named, on r²SCAN+rVV10 structures that the learned potential PET-MAD searched, at 0 K with static nuclei. One-shot HSE06 is HSE06's energy and levels on r²SCAN+rVV10's orbitals, without self-consistency. Each member is in the lowest form that was found to keep its phase and its dopants' depth, and their sites in those needn't be alike. r²SCAN+rVV10's segregation energies, against 4 estimated from annealed surfaces (Y in ZrO2 and Al2O3, Ca in MgO and Mg in Al2O3): 143% off on average (our mark is 50%), and 3 are too large in size; 4 of 4 have the right sign. This missed our marks. Their trends across dopants, and the solution energies, are unchecked. A search with twice the effort, from another seed, found a lower form, by over 0.05 eV a cell, in 3 of 35 of the dopants' depths that keep their phase. The largest gain was 1.05 eV a cell, or 70% of their mean solution energy."], "members": [{"member": "antipolar orthorhombic (Pbca), (001)", "note": "Its record lists doubts. With the dopants in the second layer, the O vacancy has ended at or partly at the top face, so the values there include its own segregation. Both faces are grooved, as each outer plane has only half of its cations, in ridges. The layers here are equal groups of cations in order of height, so the top one is the ridge and half of the plane under it, and the second has the rest of that plane and half of the next. The middle has that one's other half, so a dopant there can lie as near a face as one in the second layer. Depths count from halfway up the ridge.", "r²SCAN+rVV10": 1.473, "r²SCAN": 1.392, "PBEsol": 1.311, "LDA": 1.451, "one-shot HSE06": 1.358}, {"member": "monoclinic (P2₁/c), (-111)", "note": "Its record lists doubts. With the dopants in the second layer, the O vacancy has ended at or partly at the top face, so the values there include its own segregation.", "r²SCAN+rVV10": 1.618, "r²SCAN": 1.524, "PBEsol": 1.47, "LDA": 1.601, "one-shot HSE06": 1.458}, {"member": "monoclinic (P2₁/c), (001)", "note": "Its record lists doubts.", "r²SCAN+rVV10": 1.44, "r²SCAN": 1.314, "PBEsol": 1.303, "LDA": 1.513, "one-shot HSE06": 1.234}, {"member": "monoclinic (P2₁/c), (111)", "r²SCAN+rVV10": 1.639, "r²SCAN": 1.568, "PBEsol": 1.479, "LDA": 1.575, "one-shot HSE06": 1.511}, {"member": "polar orthorhombic (Pca2₁), (001), with 2 × (OH⁻ added on the polarisation's positive face and H⁺ added on its negative one)", "note": "Its record lists doubts. With the dopants in the middle, the bonds of a face's layer change by 0.38 Å, though the film passes our mark, so the values that count from it include that rearrangement. Its top is the polarisation's negative face.", "r²SCAN+rVV10": 1.145, "r²SCAN": 0.963, "PBEsol": 0.95, "LDA": 1.14, "one-shot HSE06": 0.844}, {"member": "polar orthorhombic (Pca2₁), (010)", "note": "Its record lists doubts.", "r²SCAN+rVV10": 0.705, "r²SCAN": 0.618, "PBEsol": 0.599, "LDA": 0.733, "one-shot HSE06": 0.594}, {"member": "polar orthorhombic (Pca2₁), (100)", "note": "Its record lists doubts. With the dopants in the middle, the bonds of a face's layer change by 0.33 Å, though the film passes our mark, so the values that count from it include that rearrangement.", "r²SCAN+rVV10": 1.29, "r²SCAN": 1.136, "PBEsol": 1.11, "LDA": 1.317, "one-shot HSE06": 1.019}, {"member": "polar orthorhombic (Pca2₁), (111), with 1 × (OH⁻ added on the polarisation's positive face and H⁺ added on its negative one)", "note": "Its record lists doubts. Its top is the polarisation's negative face.", "r²SCAN+rVV10": 1.473, "r²SCAN": 1.391, "PBEsol": 1.296, "LDA": 1.402, "one-shot HSE06": 1.349}, {"member": "tetragonal (P4₂/nmc), (101)", "note": "Its record lists doubts.", "r²SCAN+rVV10": 1.191, "r²SCAN": 1.099, "PBEsol": 1.045, "LDA": 1.155, "one-shot HSE06": 1.06}], "agreement": {"margin": 0.03, "all methods": {"on_each_member's_sign": {"agree": 9, "disagree": 0}, "on_each_pair's_order": {"agree": 30, "disagree": 3, "too_close_to_tell": 3}}, "r²SCAN against r²SCAN+rVV10": {"on_each_member's_sign": {"agree": 9, "disagree": 0}, "on_each_pair's_order": {"agree": 34, "disagree": 0, "too_close_to_tell": 2}, "mean_difference": -0.108, "mean_absolute_difference_as_percent_of_the_mean_size": 8.1, "mean_absolute_difference_in_changes_between_members_as_percent_of_their_mean_size": 12.8}, "PBEsol against r²SCAN+rVV10": {"on_each_member's_sign": {"agree": 9, "disagree": 0}, "on_each_pair's_order": {"agree": 32, "disagree": 0, "too_close_to_tell": 4}, "mean_difference": -0.157, "mean_absolute_difference_as_percent_of_the_mean_size": 11.8, "mean_absolute_difference_in_changes_between_members_as_percent_of_their_mean_size": 9.5}, "LDA against r²SCAN+rVV10": {"on_each_member's_sign": {"agree": 9, "disagree": 0}, "on_each_pair's_order": {"agree": 31, "disagree": 2, "too_close_to_tell": 3}, "mean_difference": -0.00967, "mean_absolute_difference_as_percent_of_the_mean_size": 2.9, "mean_absolute_difference_in_changes_between_members_as_percent_of_their_mean_size": 16.9}, "one-shot HSE06 against r²SCAN+rVV10": {"on_each_member's_sign": {"agree": 9, "disagree": 0}, "on_each_pair's_order": {"agree": 33, "disagree": 1, "too_close_to_tell": 2}, "mean_difference": -0.172, "mean_absolute_difference_as_percent_of_the_mean_size": 12.9, "mean_absolute_difference_in_changes_between_members_as_percent_of_their_mean_size": 24.1}}}, {"quantity": "the solution energy in the top layer, against the dopants' and the host's own compounds, in eV for each atom of the first-named dopant", "methods_and_checks": ["Single points, in VASP unless another code is named, on r²SCAN+rVV10 structures that the learned potential PET-MAD searched, at 0 K with static nuclei. One-shot HSE06 is HSE06's energy and levels on r²SCAN+rVV10's orbitals, without self-consistency. Each member is in the lowest form that was found to keep its phase and its dopants' depth, and their sites in those needn't be alike. r²SCAN+rVV10's segregation energies, against 4 estimated from annealed surfaces (Y in ZrO2 and Al2O3, Ca in MgO and Mg in Al2O3): 143% off on average (our mark is 50%), and 3 are too large in size; 4 of 4 have the right sign. This missed our marks. Their trends across dopants, and the solution energies, are unchecked. A search with twice the effort, from another seed, found a lower form, by over 0.05 eV a cell, in 3 of 35 of the dopants' depths that keep their phase. The largest gain was 1.05 eV a cell, or 70% of their mean solution energy."], "members": [{"member": "antipolar orthorhombic (Pbca), (001)", "note": "Its record lists doubts. With the dopants in the second layer, the O vacancy has ended at or partly at the top face, so the values there include its own segregation. Both faces are grooved, as each outer plane has only half of its cations, in ridges. The layers here are equal groups of cations in order of height, so the top one is the ridge and half of the plane under it, and the second has the rest of that plane and half of the next. The middle has that one's other half, so a dopant there can lie as near a face as one in the second layer. Depths count from halfway up the ridge.", "r²SCAN+rVV10": 0.035, "r²SCAN": 0.101, "PBEsol": 0.123, "LDA": 0.031, "one-shot HSE06": 0.119}, {"member": "monoclinic (P2₁/c), (-111)", "note": "Its record lists doubts. With the dopants in the second layer, the O vacancy has ended at or partly at the top face, so the values there include its own segregation.", "r²SCAN+rVV10": 0.862, "r²SCAN": 0.83, "PBEsol": 0.862, "LDA": 0.958, "one-shot HSE06": 0.815}, {"member": "monoclinic (P2₁/c), (001)", "note": "Its record lists doubts.", "r²SCAN+rVV10": 0.155, "r²SCAN": 0.161, "PBEsol": 0.143, "LDA": 0.157, "one-shot HSE06": 0.174}, {"member": "monoclinic (P2₁/c), (111)", "r²SCAN+rVV10": 0.637, "r²SCAN": 0.604, "PBEsol": 0.648, "LDA": 0.721, "one-shot HSE06": 0.57}, {"member": "polar orthorhombic (Pca2₁), (001), with 2 × (OH⁻ added on the polarisation's positive face and H⁺ added on its negative one)", "note": "Its record lists doubts. With the dopants in the middle, the bonds of a face's layer change by 0.38 Å, though the film passes our mark, so the values that count from it include that rearrangement. Its top is the polarisation's negative face.", "r²SCAN+rVV10": 0.009, "r²SCAN": -0.024, "PBEsol": -0.006, "LDA": 0.047, "one-shot HSE06": -0.084}, {"member": "polar orthorhombic (Pca2₁), (010)", "note": "Its record lists doubts.", "r²SCAN+rVV10": 0.147, "r²SCAN": 0.128, "PBEsol": 0.208, "LDA": 0.253, "one-shot HSE06": 0.137}, {"member": "polar orthorhombic (Pca2₁), (100)", "note": "Its record lists doubts. With the dopants in the middle, the bonds of a face's layer change by 0.33 Å, though the film passes our mark, so the values that count from it include that rearrangement.", "r²SCAN+rVV10": -0.009, "r²SCAN": -0.029, "PBEsol": -0.037, "LDA": -0.02, "one-shot HSE06": -0.059}, {"member": "polar orthorhombic (Pca2₁), (111), with 1 × (OH⁻ added on the polarisation's positive face and H⁺ added on its negative one)", "note": "Its record lists doubts. Its top is the polarisation's negative face.", "r²SCAN+rVV10": 0.665, "r²SCAN": 0.613, "PBEsol": 0.624, "LDA": 0.701, "one-shot HSE06": 0.563}, {"member": "tetragonal (P4₂/nmc), (101)", "note": "Its record lists doubts.", "r²SCAN+rVV10": 0.507, "r²SCAN": 0.41, "PBEsol": 0.477, "LDA": 0.648, "one-shot HSE06": 0.345}], "agreement": {"margin": 0.03, "all methods": {"on_each_member's_sign": {"agree": 7, "disagree": 1, "too_close_to_tell": 1}, "on_each_pair's_order": {"agree": 30, "disagree": 1, "too_close_to_tell": 5}}, "r²SCAN against r²SCAN+rVV10": {"on_each_member's_sign": {"agree": 7, "disagree": 0, "too_close_to_tell": 2}, "on_each_pair's_order": {"agree": 31, "disagree": 0, "too_close_to_tell": 5}, "mean_difference": -0.0238, "mean_absolute_difference_as_percent_of_the_mean_size": 11.8, "mean_absolute_difference_in_changes_between_members_as_percent_of_their_mean_size": 12.4}, "PBEsol against r²SCAN+rVV10": {"on_each_member's_sign": {"agree": 7, "disagree": 0, "too_close_to_tell": 2}, "on_each_pair's_order": {"agree": 31, "disagree": 0, "too_close_to_tell": 5}, "mean_difference": 0.00378, "mean_absolute_difference_as_percent_of_the_mean_size": 9.5, "mean_absolute_difference_in_changes_between_members_as_percent_of_their_mean_size": 12.6}, "LDA against r²SCAN+rVV10": {"on_each_member's_sign": {"agree": 7, "disagree": 0, "too_close_to_tell": 2}, "on_each_pair's_order": {"agree": 32, "disagree": 0, "too_close_to_tell": 4}, "mean_difference": 0.0542, "mean_absolute_difference_as_percent_of_the_mean_size": 17.1, "mean_absolute_difference_in_changes_between_members_as_percent_of_their_mean_size": 16.7}, "one-shot HSE06 against r²SCAN+rVV10": {"on_each_member's_sign": {"agree": 7, "disagree": 0, "too_close_to_tell": 2}, "on_each_pair's_order": {"agree": 31, "disagree": 0, "too_close_to_tell": 5}, "mean_difference": -0.0476, "mean_absolute_difference_as_percent_of_the_mean_size": 21.0, "mean_absolute_difference_in_changes_between_members_as_percent_of_their_mean_size": 21.9}}}, {"quantity": "the change in the top's vacuum level over the bottom's, with the dopants in the top layer, in eV", "methods_and_checks": [{"for": ["antipolar orthorhombic (Pbca), (001)", "monoclinic (P2₁/c), (-111)", "monoclinic (P2₁/c), (001)", "monoclinic (P2₁/c), (111)", "polar orthorhombic (Pca2₁), (010)", "polar orthorhombic (Pca2₁), (100)", "tetragonal (P4₂/nmc), (101)"], "about": "Single points, in VASP unless another code is named, on r²SCAN+rVV10 structures that the learned potential PET-MAD searched, at 0 K with static nuclei. One-shot HSE06 is HSE06's energy and levels on r²SCAN+rVV10's orbitals, without self-consistency. Each member is in the lowest form that was found to keep its phase and its dopants' depth, and their sites in those needn't be alike. It hasn't been checked against measurements. A search with twice the effort, from another seed, found a lower form, by over 0.05 eV a cell, in 3 of 35 of the dopants' depths that keep their phase. The largest gain was 1.05 eV a cell, or 70% of their mean solution energy. A doped film often has several nearly tied forms, and which is lowest can change the vacuum's step by 1 eV, or as much as its whole size."}, {"for": ["polar orthorhombic (Pca2₁), (001), with 2 × (OH⁻ added on the polarisation's positive face and H⁺ added on its negative one)", "polar orthorhombic (Pca2₁), (111), with 1 × (OH⁻ added on the polarisation's positive face and H⁺ added on its negative one)"], "about": "Single points, in VASP unless another code is named, on r²SCAN+rVV10 structures that the learned potential PET-MAD searched, at 0 K with static nuclei. One-shot HSE06 is HSE06's energy and levels on r²SCAN+rVV10's orbitals, without self-consistency. Each member is in the lowest form that was found to keep its phase and its dopants' depth, and their sites in those needn't be alike. It hasn't been checked against measurements. A search with twice the effort, from another seed, found a lower form, by over 0.05 eV a cell, in 3 of 35 of the dopants' depths that keep their phase. The largest gain was 1.05 eV a cell, or 70% of their mean solution energy. With hydrogen on the faces, the levels depend on which of several nearly tied arrangements is lowest. In 33 of our first 94 watered films with several forms, those within 0.1 eV of each other differed by over 0.5 eV in the vacuum's step, and by up to 1.9 eV, or 30% of an ionisation energy. A doped film often has several nearly tied forms, and which is lowest can change the vacuum's step by 1 eV, or as much as its whole size."}], "members": [{"member": "antipolar orthorhombic (Pbca), (001)", "note": "Its record lists doubts. With the dopants in the second layer, the O vacancy has ended at or partly at the top face, so the values there include its own segregation. Both faces are grooved, as each outer plane has only half of its cations, in ridges. The layers here are equal groups of cations in order of height, so the top one is the ridge and half of the plane under it, and the second has the rest of that plane and half of the next. The middle has that one's other half, so a dopant there can lie as near a face as one in the second layer. Depths count from halfway up the ridge.", "r²SCAN+rVV10": -0.88, "r²SCAN": -0.88, "PBEsol": -0.82, "LDA": -0.82}, {"member": "monoclinic (P2₁/c), (-111)", "note": "Its record lists doubts. With the dopants in the second layer, the O vacancy has ended at or partly at the top face, so the values there include its own segregation.", "r²SCAN+rVV10": 0.17, "r²SCAN": 0.18, "PBEsol": 0.16, "LDA": 0.15}, {"member": "monoclinic (P2₁/c), (001)", "note": "Its record lists doubts. "}, {"member": "monoclinic (P2₁/c), (111)", "r²SCAN+rVV10": 0.25, "r²SCAN": 0.25, "PBEsol": 0.23, "LDA": 0.21}, {"member": "polar orthorhombic (Pca2₁), (001), with 2 × (OH⁻ added on the polarisation's positive face and H⁺ added on its negative one)", "note": "Its record lists doubts. With the dopants in the middle, the bonds of a face's layer change by 0.38 Å, though the film passes our mark, so the values that count from it include that rearrangement. Its top is the polarisation's negative face.", "r²SCAN+rVV10": 0.29, "r²SCAN": 0.3, "PBEsol": 0.27, "LDA": 0.26}, {"member": "polar orthorhombic (Pca2₁), (010)", "note": "Its record lists doubts.", "r²SCAN+rVV10": -0.27, "r²SCAN": -0.27, "PBEsol": -0.24, "LDA": -0.25}, {"member": "polar orthorhombic (Pca2₁), (100)", "note": "Its record lists doubts. With the dopants in the middle, the bonds of a face's layer change by 0.33 Å, though the film passes our mark, so the values that count from it include that rearrangement.", "r²SCAN+rVV10": 0.45, "r²SCAN": 0.45, "PBEsol": 0.4, "LDA": 0.4}, {"member": "polar orthorhombic (Pca2₁), (111), with 1 × (OH⁻ added on the polarisation's positive face and H⁺ added on its negative one)", "note": "Its record lists doubts. Its top is the polarisation's negative face.", "r²SCAN+rVV10": 0.94, "r²SCAN": 0.95, "PBEsol": 0.91, "LDA": 0.91}, {"member": "tetragonal (P4₂/nmc), (101)", "note": "Its record lists doubts.", "r²SCAN+rVV10": 0.13, "r²SCAN": 0.14, "PBEsol": 0.11, "LDA": 0.1}]}, {"quantity": "the segregation energy from the middle to the bottom layer, in eV for each atom of the first-named dopant", "methods_and_checks": ["Single points, in VASP unless another code is named, on r²SCAN+rVV10 structures that the learned potential PET-MAD searched, at 0 K with static nuclei. One-shot HSE06 is HSE06's energy and levels on r²SCAN+rVV10's orbitals, without self-consistency. Each member is in the lowest form that was found to keep its phase and its dopants' depth, and their sites in those needn't be alike. r²SCAN+rVV10's segregation energies, against 4 estimated from annealed surfaces (Y in ZrO2 and Al2O3, Ca in MgO and Mg in Al2O3): 143% off on average (our mark is 50%), and 3 are too large in size; 4 of 4 have the right sign. This missed our marks. Their trends across dopants, and the solution energies, are unchecked. A search with twice the effort, from another seed, found a lower form, by over 0.05 eV a cell, in 3 of 35 of the dopants' depths that keep their phase. The largest gain was 1.05 eV a cell, or 70% of their mean solution energy."], "members": [{"member": "polar orthorhombic (Pca2₁), (001), with 2 × (OH⁻ added on the polarisation's positive face and H⁺ added on its negative one)", "note": "Its record lists doubts. With the dopants in the middle, the bonds of a face's layer change by 0.38 Å, though the film passes our mark, so the values that count from it include that rearrangement. Its top is the polarisation's negative face.", "r²SCAN+rVV10": -0.883, "r²SCAN": -0.709, "PBEsol": -0.7, "LDA": -0.848, "one-shot HSE06": -0.591}, {"member": "polar orthorhombic (Pca2₁), (111), with 1 × (OH⁻ added on the polarisation's positive face and H⁺ added on its negative one)", "note": "Its record lists doubts. Its top is the polarisation's negative face.", "r²SCAN+rVV10": -0.99, "r²SCAN": -0.958, "PBEsol": -0.848, "LDA": -0.884, "one-shot HSE06": -1.005}], "agreement": {"margin": 0.03, "all methods": {"on_each_member's_sign": {"agree": 2, "disagree": 0}, "on_each_pair's_order": {"agree": 1, "disagree": 0}}, "r²SCAN against r²SCAN+rVV10": {"on_each_member's_sign": {"agree": 2, "disagree": 0}, "on_each_pair's_order": {"agree": 1, "disagree": 0}, "mean_difference": 0.103, "mean_absolute_difference_as_percent_of_the_mean_size": 11.0, "mean_absolute_difference_in_changes_between_members_as_percent_of_their_mean_size": 132.7}, "PBEsol against r²SCAN+rVV10": {"on_each_member's_sign": {"agree": 2, "disagree": 0}, "on_each_pair's_order": {"agree": 1, "disagree": 0}, "mean_difference": 0.163, "mean_absolute_difference_as_percent_of_the_mean_size": 17.4, "mean_absolute_difference_in_changes_between_members_as_percent_of_their_mean_size": 38.3}, "LDA against r²SCAN+rVV10": {"on_each_member's_sign": {"agree": 2, "disagree": 0}, "on_each_pair's_order": {"agree": 1, "disagree": 0}, "mean_difference": 0.0705, "mean_absolute_difference_as_percent_of_the_mean_size": 7.5, "mean_absolute_difference_in_changes_between_members_as_percent_of_their_mean_size": 66.4}, "one-shot HSE06 against r²SCAN+rVV10": {"on_each_member's_sign": {"agree": 2, "disagree": 0}, "on_each_pair's_order": {"agree": 1, "disagree": 0}, "mean_difference": 0.139, "mean_absolute_difference_as_percent_of_the_mean_size": 16.4, "mean_absolute_difference_in_changes_between_members_as_percent_of_their_mean_size": 286.9}}}]}